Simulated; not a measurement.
{"material": "amorphous SiO₂/largely crystalline HfO₂ with an oxide layer of 50% Gd and 50% Sc, at 3.6×10¹⁴ cations/cm²", "family": "thinner and thicker dipole layers between amorphous silica and largely crystalline hafnia", "design": {"dopant": "Gd", "codopant": "Sc", "share": 50, "cations": 4}, "added_cations_1e14_per_cm2": {"Gd": 1.81, "Sc": 1.81}, "method": "Learned potentials made this structure. NEP89 quenched the two films, and PET-MAD relaxed them, and then, with every mass set to 25 u, melted the middle of the stack at 5000 K, held it at 3200 K for 4.5 ps, cooled it to 1400 K in 9 ps and then to 100 K, and relaxed it. r²SCAN in VASP at 420 eV (PAW, Γ point, dipole correction) then relaxed it for up to 12 steps, towards 0.12 eV/Å. Atoms tagged 0 stayed where the potentials put them, and those tagged 2 moved as one body. A threshold shift is the vacuum step of a blank, which is the same stack with a layer of HfO₂, less this stack's. The learned potential is poor for open 4f shells, so it melted Y in place of Gd, and only the DFT relaxation tells the two apart. There Gd is trivalent, with its 4f electrons held in the core, so their levels are left out of the gap. Our DFT code has no PAW file of Eu, Gd or Yb with 4f in the core, so VASP calculated these cells. The undoped ones are our DFT code's. The blank's layer has as many cations as this one. What HSE06 adds to the blank is taken from a blank with eight. No cell was tested for whether bonds still join the silica to the hafnia.", "check_against_measurements": "At this dose the method failed its check. With La, Al and Y, mean shifts from the blank were 0.165 V off, where predicting no shift gives 0.166, though the three came out in the measured order. From the stack with no layer, which wasn't the check's zero, they were 0.05 V off. The measured values were interpolated or scaled from other doses, and the other elements and quantities are unchecked at this one. Measured with Gd alone, in other stacks: about −0.35 V from a cap of unknown dose, though +0.11 V without the gate's silicon overlayer (Caraveo-Frescas et al., Applied Physics Letters, 2012). Measured with Sc alone, in other stacks: −0.05 V for a whole film of its oxide, with fixed charge taken out (Adachi et al., ECS Transactions 11(4), 157, 2007).", "limits": "There is no silicon channel, gate metal or fixed charge, and the layer was put at the interface by hand. The potentials have no explicit long-range electrostatics. PET-MAD's energies favour large dipoles more than r²SCAN's do, so it probably exaggerates differences between layers. The slab's free faces can set its gap. The melt's height is fixed by an assumed volume for each oxide, which the added thickness mostly repeats.", "note": "This is one small glass. Its step scatters from glass to glass by 0.6 to 1.2 V, depending on the layer, so only the mean of many is a prediction. A state's shares are of its weight inside VASP's PAW spheres, and another division would give other shares.", "zero_of_the_shifts": "The blank only adds HfO₂ to HfO₂, which should shift nothing, yet its vacuum step lies 0.21 ± 0.05 V from that of the stack with no layer, for an unknown cause. So the zero of these shifts is unsure by about that much, and those from the blank were mostly more negative than the measured ones. This layer's mean shift is negative from the blank and positive from the stack with no layer, so the calculation doesn't show which way it moves a threshold.", "threshold_shift_of_all_cells_V": {"mean": -0.132, "standard_error": 0.083, "cells": 128, "mean_from_the_stack_with_no_layer": 0.081}, "r2SCAN": {"vacuum_step_hafnia_less_silica_eV": -1.353, "slab_gap_eV": 3.869, "highest_filled_state_shares": {"Si": 0.01, "O": 0.95, "Hf": 0.01, "Sc": 0.0, "Gd": 0.04}, "lowest_empty_state_shares": {"Si": 0.0, "O": 0.14, "Hf": 0.86, "Sc": 0.0, "Gd": 0.0}, "threshold_shift_V": -0.091, "largest_force_left_eV_per_angstrom": 0.217, "dopants": {"Gd": {"effective_coordination_number": 5.42, "oxygen_bond_angstrom": 2.315, "share_of_its_oxygens_on_Si": 0.5, "share_of_its_oxygens_on_Hf": 0.5}, "Sc": {"effective_coordination_number": 4.71, "oxygen_bond_angstrom": 2.04, "share_of_its_oxygens_on_Si": 0.4, "share_of_its_oxygens_on_Hf": 0.7}}, "Si_O_Si_bridges": 43, "oxygens_on_one_Si": 10, "O_O_bonds": 0}, "structure_from_the_learned_potentials": {"cell_angstrom": [10.5, 10.5, 28.0], "elements": "Si O O O O O O Si O Si O O Si O Si Si O O O O O O O Si O Si Si Si O Si O O Si O Si O O O Si Si O O O O O O Si Si O O O O O O Si Si O O O O O Si Si O O O O Si O Si O Si Hf O O Hf O O Hf Hf Hf O O Hf O O Hf O O O O O O Hf Hf O O Hf O O O O O O O O Hf O O Hf O O Hf Hf O O Hf O O O O O O Hf O Hf O O O Hf O O O Hf Hf Hf Hf O O O O O Hf Hf O Sc O Gd O O O O Gd Sc", "tags": "1110101010101110100110010101011000111110100101100001110011010011010000012111122211122211212122121112111211122212212212112221211112122121212122221111111111", "positions_angstrom": [[6.644, 4.199, 12.003], [3.686, 9.744, 10.396], [1.28, 7.13, 14.6], [4.388, 4.452, 6.343], [3.616, 7.941, 14.534], [7.135, 4.186, 6.276], [2.19, 0.879, 11.785], [8.097, 5.47, 6.652], [6.822, 2.621, 12.522], [2.338, 1.19, 6.088], [6.532, 1.39, 10.074], [5.652, 2.505, 7.721], [5.608, 7.558, 9.922], [6.9, 6.591, 10.148], [10.286, 6.644, 14.145], [0.326, 8.301, 8.713], [8.308, 8.43, 11.93], [5.387, 7.601, 8.321], [7.51, 8.94, 7.254], [6.981, 0.129, 12.478], [3.116, 5.603, 13.314], [2.685, 3.723, 8.056], [7.8, 0.941, 7.845], [1.464, 2.384, 11.653], [9.202, 10.196, 5.699], [6.293, 1.33, 11.662], [0.176, 9.542, 6.03], [2.834, 6.544, 14.582], [9.549, 5.746, 5.951], [3.552, 0.738, 10.877], [10.202, 6.948, 12.559], [5.148, 8.707, 6.059], [6.307, 1.23, 8.492], [0.181, 9.492, 7.644], [2.915, 8.292, 10.465], [5.045, 4.405, 11.81], [9.991, 8.293, 10.096], [4.109, 7.17, 10.381], [7.307, 5.228, 9.379], [5.132, 10.328, 6.315], [7.159, 5.248, 13.086], [1.743, 5.409, 6.115], [5.978, 4.854, 8.557], [2.232, 8.114, 11.872], [0.517, 6.892, 7.922], [3.557, 1.78, 9.643], [3.777, 4.199, 12.828], [0.481, 6.482, 6.348], [0.49, 7.967, 5.563], [2.345, 2.781, 5.63], [3.814, 0.568, 5.77], [6.056, 8.856, 10.801], [1.891, 8.406, 9.235], [0.327, 2.427, 12.78], [2.765, 4.144, 6.485], [6.256, 7.944, 6.99], [7.509, 4.198, 10.616], [6.291, 8.329, 13.515], [8.501, 5.274, 8.227], [4.711, 1.187, 11.912], [6.557, 0.323, 5.653], [7.849, 10.387, 6.583], [6.88, 9.004, 12.194], [0.056, 9.555, 12.599], [1.267, 0.123, 5.458], [1.157, 2.525, 10.019], [5.297, 0.058, 7.941], [2.272, 2.344, 8.801], [1.971, 1.234, 7.671], [5.749, 4.013, 7.167], [7.004, 6.656, 6.372], [9.888, 8.364, 11.762], [9.982, 2.221, 22.107], [8.531, 5.616, 17.326], [6.802, 9.135, 16.733], [10.312, 5.759, 18.608], [9.872, 7.696, 18.544], [3.584, 3.97, 22.533], [2.142, 7.469, 21.012], [4.733, 5.718, 22.099], [6.302, 5.843, 18.055], [7.594, 1.737, 17.109], [7.063, 3.842, 18.695], [9.98, 5.721, 22.115], [5.982, 5.719, 20.515], [6.024, 0.468, 22.481], [1.091, 2.524, 18.248], [3.253, 5.712, 15.92], [8.832, 7.472, 22.542], [4.266, 3.411, 14.158], [8.836, 0.477, 22.541], [5.16, 2.177, 16.525], [8.833, 3.969, 22.537], [4.731, 9.216, 22.105], [0.955, 9.185, 18.262], [0.732, 9.214, 20.53], [4.564, 0.279, 18.175], [7.83, 5.573, 14.877], [4.64, 4.678, 17.821], [0.775, 3.972, 22.48], [9.809, 5.148, 14.48], [9.934, 9.618, 17.008], [2.165, 4.116, 18.919], [3.26, 9.217, 20.718], [6.418, 6.493, 16.075], [4.711, 7.313, 18.137], [2.982, 5.949, 17.994], [8.511, 2.222, 20.718], [0.776, 0.471, 22.48], [7.397, 7.471, 21.008], [2.44, 9.31, 16.947], [3.584, 7.469, 22.532], [9.983, 9.22, 22.117], [5.731, 9.132, 18.474], [8.51, 9.223, 20.73], [3.256, 5.719, 20.716], [0.026, 1.68, 14.636], [0.739, 2.22, 20.524], [10.371, 2.569, 16.504], [7.015, 0.279, 19.002], [0.73, 5.724, 20.528], [3.263, 2.218, 20.723], [6.025, 3.976, 22.48], [8.592, 3.417, 17.201], [3.585, 0.467, 22.536], [6.03, 1.888, 18.355], [7.535, 3.725, 15.464], [8.773, 0.993, 14.639], [1.561, 0.598, 18.791], [7.398, 0.472, 21.013], [2.028, 7.474, 18.958], [8.509, 5.722, 20.727], [6.024, 7.465, 22.476], [8.621, 8.19, 16.993], [7.395, 3.972, 21.008], [3.343, 0.484, 16.438], [4.731, 2.219, 22.112], [9.108, 7.42, 15.106], [5.985, 2.225, 20.529], [7.234, 7.566, 18.81], [0.774, 7.471, 22.49], [5.985, 9.215, 20.523], [2.146, 3.969, 21.007], [2.147, 0.468, 21.009], [2.564, 2.399, 16.822], [3.958, 3.676, 16.094], [4.794, 10.384, 15.199], [1.965, 9.376, 13.503], [1.673, 0.584, 14.947], [9.933, 3.734, 18.723], [1.098, 5.752, 17.233], [2.616, 3.468, 11.977], [6.742, 1.533, 14.976], [5.44, 8.424, 15.199]]}, "structure_after_r2SCAN": {"cell_angstrom": [10.5, 10.5, 28.0], "elements": "Si O O O O O O Si O Si O O Si O Si Si O O O O O O O Si O Si Si Si O Si O O Si O Si O O O Si Si O O O O O O Si Si O O O O O O Si Si O O O O O Si Si O O O O Si O Si O Si Hf O O Hf O O Hf Hf Hf O O Hf O O Hf O O O O O O Hf Hf O O Hf O O O O O O O O Hf O O Hf O O Hf Hf O O Hf O O O O O O Hf O Hf O O O Hf O O O Hf Hf Hf Hf O O O O O Hf Hf O Sc O Gd O O O O Gd Sc", "tags": "1110101010101110100110010101011000111110100101100001110011010011010000012111122211122211212122121112111211122212212212112221211112122121212122221111111111", "positions_angstrom": [[6.573, 4.212, 11.898], [3.59, 9.674, 10.717], [1.231, 7.145, 14.446], [4.388, 4.452, 6.343], [3.628, 7.863, 14.21], [7.135, 4.186, 6.276], [2.067, 0.924, 11.725], [8.097, 5.47, 6.652], [6.743, 2.65, 12.459], [2.338, 1.19, 6.088], [6.492, 1.353, 10.077], [5.652, 2.505, 7.721], [5.585, 7.543, 9.924], [6.886, 6.58, 10.155], [10.196, 6.752, 14.078], [0.326, 8.301, 8.713], [8.394, 8.921, 11.773], [5.387, 7.601, 8.321], [7.51, 8.94, 7.254], [6.705, 0.157, 12.552], [3.016, 5.557, 13.103], [2.685, 3.723, 8.056], [7.8, 0.941, 7.845], [1.328, 2.413, 11.562], [9.202, 10.196, 5.699], [6.169, 1.361, 11.638], [0.176, 9.542, 6.03], [2.749, 6.53, 14.343], [9.549, 5.746, 5.951], [3.457, 0.745, 10.893], [9.969, 7.083, 12.52], [5.148, 8.707, 6.059], [6.307, 1.23, 8.492], [0.181, 9.492, 7.644], [2.819, 8.21, 10.47], [4.979, 4.379, 11.595], [10.05, 8.343, 10.101], [4.082, 7.165, 10.396], [7.313, 5.229, 9.369], [5.132, 10.328, 6.315], [7.025, 5.32, 12.935], [1.743, 5.409, 6.115], [5.978, 4.854, 8.557], [1.934, 7.946, 11.756], [0.517, 6.892, 7.922], [3.53, 1.703, 9.608], [3.717, 4.177, 12.622], [0.481, 6.482, 6.348], [0.49, 7.967, 5.563], [2.345, 2.781, 5.63], [3.814, 0.568, 5.77], [6.028, 8.85, 10.784], [1.936, 8.443, 9.151], [0.18, 2.445, 12.674], [2.765, 4.144, 6.485], [6.256, 7.944, 6.99], [7.514, 4.162, 10.564], [6.438, 8.207, 13.423], [8.501, 5.274, 8.227], [4.586, 1.308, 11.89], [6.557, 0.323, 5.653], [7.849, 10.387, 6.583], [6.891, 9.06, 12.146], [0.148, 9.674, 12.678], [1.267, 0.123, 5.458], [1.082, 2.524, 9.927], [5.297, 0.058, 7.941], [2.272, 2.344, 8.801], [1.971, 1.234, 7.671], [5.749, 4.013, 7.167], [7.004, 6.656, 6.372], [9.95, 8.541, 11.757], [9.921, 2.295, 21.77], [8.384, 5.621, 17.071], [6.676, 9.278, 16.448], [10.111, 5.829, 18.309], [9.842, 7.801, 18.154], [3.523, 4.044, 22.197], [2.08, 7.543, 20.675], [4.671, 5.792, 21.763], [6.226, 5.905, 17.8], [7.491, 1.804, 16.825], [7.008, 3.882, 18.424], [9.919, 5.794, 21.779], [5.921, 5.793, 20.178], [5.963, 0.542, 22.144], [1.003, 2.601, 17.918], [3.158, 5.742, 15.706], [8.771, 7.546, 22.206], [4.25, 3.403, 13.939], [8.774, 0.551, 22.205], [5.001, 2.15, 16.316], [8.772, 4.043, 22.2], [4.67, 9.29, 21.769], [0.927, 9.262, 17.961], [0.67, 9.288, 20.194], [4.479, 0.316, 17.957], [7.705, 5.686, 14.707], [4.586, 4.751, 17.587], [0.714, 4.046, 22.143], [9.669, 5.265, 14.382], [9.896, 9.886, 16.786], [2.135, 4.129, 18.617], [3.198, 9.291, 20.381], [6.262, 6.566, 15.852], [4.646, 7.39, 17.877], [2.884, 5.982, 17.76], [8.45, 2.296, 20.381], [0.714, 0.544, 22.143], [7.336, 7.545, 20.672], [2.381, 9.311, 16.647], [3.522, 7.542, 22.196], [9.922, 9.294, 21.78], [5.62, 9.19, 18.195], [8.449, 9.297, 20.394], [3.195, 5.793, 20.38], [-0.116, 1.478, 14.416], [0.677, 2.293, 20.188], [10.249, 2.547, 16.181], [6.961, 0.334, 18.694], [0.669, 5.797, 20.192], [3.201, 2.292, 20.387], [5.964, 4.049, 22.144], [8.507, 3.457, 16.882], [3.523, 0.541, 22.2], [5.961, 1.938, 18.079], [7.362, 3.836, 15.243], [8.588, 0.924, 14.436], [1.562, 0.678, 18.435], [7.337, 0.546, 20.677], [1.99, 7.56, 18.653], [8.448, 5.796, 20.39], [5.962, 7.539, 22.139], [8.559, 8.502, 16.766], [7.334, 4.046, 20.672], [3.229, 0.562, 16.252], [4.67, 2.293, 21.776], [9.067, 7.569, 15.041], [5.924, 2.299, 20.193], [7.192, 7.671, 18.499], [0.713, 7.545, 22.153], [5.924, 9.289, 20.186], [2.085, 4.042, 20.671], [2.086, 0.542, 20.673], [2.447, 2.497, 16.513], [3.897, 3.737, 15.863], [4.521, 10.347, 14.909], [2.221, 9.493, 13.329], [1.638, 0.597, 14.796], [9.867, 3.792, 18.388], [0.99, 5.758, 17.04], [2.522, 3.457, 11.825], [6.572, 1.574, 14.717], [5.375, 8.414, 15.015]]}, "run_times": ["melt and quench of 2 cells with the learned potential PET-MAD, 64 runs (154 atoms): 2,725 to 5,747 s each on 4 vCPUs (AMD EPYC, Intel Xeon).", "r²SCAN relaxation in VASP, 128 runs (154 atoms): 889 to 4,118 s each on 16 vCPUs (AMD EPYC, Intel Xeon).", "HSE06 single point in VASP, 4 runs (154 atoms): 1,072 to 1,148 s each on 16 vCPUs (AMD EPYC, Intel Xeon)."]}